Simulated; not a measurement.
{"formula": "Li6BrCl5", "space_group": "C2/m", "property": "orbital make-up of the electronic states", "method": {"name": "r²SCAN, with Löwdin's projections of the states", "program": "our DFT code", "known_error": "In our tests on 61 crystals, our DFT code and VASP agreed within 0.05 eV on a centre and 1 point on a share nine times in ten, but another choice of orbitals often changes a share by 10 to 60% of itself, and typically moves a centre by 0.1 eV, or by 0.3 for an early metal's d and 0.7 for a metal's p."}, "notes": ["Our DFT code projects the states on free atoms' orbitals, made orthogonal by Löwdin's method, and our own script averages over energy, so counts and shares are approximate.", "A shell's centre is the mean energy of the middle 80% of its filled states, over all its element's atoms, and its marks are the means around their 10% and 90% points. Its count includes its share of the bonds, so a formally empty shell has one too.", "Energies are from the valence-band top, and states are counted down to −17 eV. A shell may have gaps between its marks, so its centre is a mean and needn't be a level. Weight in a distant band can pull a mark far out, and the centre too.", "The shares of the highest filled and the lowest empty state are means over any states that are degenerate with them. Those within 0.3 eV can differ, since a flatter band nearby can outweigh that state.", "These states are calculated without spin–orbit coupling, which would split Br 4p.", "The remaining notes are on the crystal's structure and ground state.", "The gap of a halide in r²SCAN is typically 25 to 35% too narrow, by our tests."], "caution": "Some of these results are doubtful; see the notes after them.", "structure": {"cell": {"a": 6.344, "b": 10.992, "c": 6.34, "beta": 109.46}, "sites": [["Li", "4i", 0.2597, 0, 0.7447], ["Li", "8j", 0.2431, 0.3277, 0.7467], ["Br", "2a", 0, 0, 0], ["Cl", "2d", 0, 0.5, 0.5], ["Cl", "4g", 0, 0.3336, 0], ["Cl", "4h", 0, 0.168, 0.5]], "relaxed_in": "r²SCAN", "starting_structure": "a calculated one from the Alexandria database"}, "values": {"filled_shells": {"Br 4p": {"electrons_per_atom": 5.7, "centre_eV": -0.93, "lower_mark_eV": -2.7, "upper_mark_eV": -0.2}, "Cl 3p": {"electrons_per_atom": 5.8, "centre_eV": -1.63, "lower_mark_eV": -2.8, "upper_mark_eV": -0.6}}, "shares_within_0.3_eV_of_the_valence_band_top_percent": {"Br 4p": 53, "Cl 3p": 46, "the rest": 1}, "shares_within_0.3_eV_of_the_conduction_band_bottom_percent": {"Cl 3p": 2, "the rest": 98}, "shares_of_the_highest_filled_state_percent": {"Br 4p": 57, "Cl 3p": 43}, "shares_of_the_lowest_empty_state_percent": {"the rest": 100}}, "ground_state": {"method": "r²SCAN", "program": "our DFT code", "energy_above_hull_meV_per_atom": 7, "magnetic_order": "none"}, "notes_on_the_results": {"notes": ["The rest of the states lies in shells that aren't named, such as most elements' outer s, or in no orbital, as between the atoms. At the conduction-band bottom it is so large that the named shells are a poor description. Most metals' empty p shells aren't projected on, so their neighbours' counts and shares take in part of that weight."]}, "run_times": {"this_property": ["Our DFT code, r²SCAN single point with density of states (12 atoms, 5×5×5 k-mesh, 1,210-point k-mesh for the density of states): 27 s on 16 vCPUs (Intel Xeon)."]}}